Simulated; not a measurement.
{"formula": "BaSn2Bi3", "space_group": "Pmmn", "property": "plasma frequency and Fermi velocity", "method": {"name": "r²SCAN+rVV10", "program": "The DFT code and BoltzTraP2 26.3.1", "known_error": "In our tests on 28 metals, its plasma frequencies missed the measured ones by 13% in the median and were mostly too high, most of all in the magnets Fe and FeSn, at 1.7 and 2.6 times the measured."}, "notes": ["BoltzTraP2 interpolated the bands from 11712 irreducible k-points. The sums over the Fermi surface are at 300 K, without spin–orbit coupling. The plasma frequency is Drude's, unscreened. All electrons are taken to have one mean free path λ, which isn't calculated. Correlations that make electrons heavier are left out."], "values": {"plasma_frequency_eV": 3.43, "rms_fermi_velocity_1e5_m_per_s": 6.63, "resistivity_times_mean_free_path_1e-16_ohm_m2": 30.7, "lowest_plasma_frequency_eV": 1.38, "highest_plasma_frequency_eV": 4.67, "resistivity_times_mean_free_path_along_best_axis_1e-16_ohm_m2": 18.9, "resistivity_times_mean_free_path_along_worst_axis_1e-16_ohm_m2": 136}, "structure": {"origin_choice": 2, "cell": {"a": 4.405, "b": 16.774, "c": 5.601}, "sites": [["Ba", "2a", 0.25, 0.25, 0.2653], ["Sn", "4e", 0.25, 0.5888, 0.5739], ["Bi", "2b", 0.25, 0.75, 0.2368], ["Bi", "4e", 0.25, 0.0866, 0.7964]], "relaxed_in": "r²SCAN+rVV10", "starting_structure": "a calculated one from the Alexandria database"}, "ground_state": {"method": "r²SCAN+rVV10", "program": "dft", "energy_above_hull_meV_per_atom": 116, "magnetic_order": "none"}, "notes_on_the_results": {"notes": ["The plasma frequency is 4.67 eV along b, 3.40 along a and 1.38 along c, with a root mean square of 3.43. On their own k-mesh, these sums have 0.35 states per eV and atom at the Fermi level.", "The resistivity times λ is 18.9 × 10⁻¹⁶ Ω m² along b, 26.8 along a and 136 along c, with a harmonic mean of 30.7."]}, "run_times": {"this_property": ["r²SCAN+rVV10 single point with band energies, 20 runs (12 atoms, 112 k-points): from 10 s (bands at 44 k-points) to 1.9 min (bands at 1,952 k-points) on 16 vCPUs, summing to 18 min.", "BoltzTraP2, band interpolation and Boltzmann transport, 5 runs (12 atoms, 8 bands): from 2 s (44 irreducible k-points) to 15 s (1,620 irreducible k-points) on 4 vCPUs (AMD EPYC), summing to 29 s.", "BoltzTraP2, band interpolation and Boltzmann transport, 2 runs (12 atoms, 8 bands): 1.7 min (4,260 irreducible k-points) and 9.6 min (11,712 irreducible k-points) on 32 vCPUs.", "Together these used 11 vCPU-hours."]}}